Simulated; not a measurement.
{"formula": "La3NiGa3Ge2", "space_group": "P-62m", "property": "orbital make-up of the electronic states", "method": {"name": "r²SCAN, with Löwdin's projections of the states", "program": "our DFT code", "known_error": "In our tests on 61 crystals, our DFT code and VASP agreed within 0.05 eV on a centre and 1 point on a share nine times in ten, but another choice of orbitals often changes a share by 10 to 60% of itself, and typically moves a centre by 0.1 eV, or by 0.3 for an early metal's d and 0.7 for a metal's p."}, "notes": ["Our DFT code projects the states on free atoms' orbitals, made orthogonal by Löwdin's method, and our own script averages over energy, so counts and shares are approximate.", "A shell's centre is the mean energy of the middle 80% of its filled states, over all its element's atoms, and its marks are the means around their 10% and 90% points. Its count includes its share of the bonds, so a formally empty shell has one too.", "Energies are from the Fermi level, and states are counted down to −12 eV, or −17 for La 5d, Ga 4s, Ga 4p, Ge 4s and Ge 4p. A shell may have gaps between its marks, so its centre is a mean and needn't be a level. Weight in a distant band can pull a mark far out, and the centre too.", "Densities of states are of both spins, and are converged to about 5%, except beside narrow peaks and in dips. Those at the Fermi level are averaged over about 0.1 eV, so beside a steep edge they take in its tail.", "The rest of the states lies in shells that aren't named, such as most elements' outer s, or in no orbital, as between the atoms. Most metals' empty p shells aren't projected on, so their neighbours' counts and shares take in part of that weight.", "The d shell of La is wide enough to take in part of the neighbours' states, so its weight in the filled states and at the Fermi level can be too high.", "The f shell of La is empty in the free atom, so its count is mixed in from other states, and its weight in the filled states and at the Fermi level depends much on the projection."], "values": {"filled_shells": {"La 5d": {"electrons_per_atom": 2.2, "centre_eV": -2.46, "lower_mark_eV": -7.3, "upper_mark_eV": -0.4}, "La 4f": {"electrons_per_atom": 0.2, "centre_eV": -1.73, "lower_mark_eV": -4.8, "upper_mark_eV": -0.4}, "Ni 3d": {"electrons_per_atom": 8.8, "centre_eV": -2.01, "lower_mark_eV": -2.7, "upper_mark_eV": -1.1}, "Ga 4s": {"electrons_per_atom": 1.2, "centre_eV": -6.27, "lower_mark_eV": -8.9, "upper_mark_eV": -2.5}, "Ga 4p": {"electrons_per_atom": 2.0, "centre_eV": -2.92, "lower_mark_eV": -7.6, "upper_mark_eV": -0.8}, "Ge 4s": {"electrons_per_atom": 1.3, "centre_eV": -8.23, "lower_mark_eV": -9.1, "upper_mark_eV": -4.9}, "Ge 4p": {"electrons_per_atom": 2.7, "centre_eV": -2.14, "lower_mark_eV": -4.9, "upper_mark_eV": -0.9}}, "states_at_the_fermi_level_per_eV_per_atom": 0.49, "mean_states_per_eV_per_atom_in_ranges_from_the_fermi_level": {"−1.5 to 0 eV": 0.56, "−0.3 to 0 eV": 0.46, "0 to 0.3 eV": 0.56, "0 to 1.5 eV": 0.58}, "shares_at_the_fermi_level_percent": {"La 5d": 43, "Ga 4p": 18, "Ni 3d": 17, "Ge 4p": 9, "La 4f": 5, "Ga 4s": 3, "Ge 4s": 1, "the rest": 4}, "states_at_the_fermi_level_per_eV_per_atom_of_its_element": {"La 5d": 0.64, "La 4f": 0.067, "Ni 3d": 0.75, "Ga 4s": 0.051, "Ga 4p": 0.26, "Ge 4s": 0.024, "Ge 4p": 0.21}}, "structure": {"cell": {"a": 7.3, "c": 4.329}, "sites": [["La", "3f", 0.3969, 0, 0], ["Ni", "1a", 0, 0, 0], ["Ga", "3g", 0.7824, 0, 0.5], ["Ge", "2d", "1/3", "2/3", 0.5]], "relaxed_in": "r²SCAN", "starting_structure": "a calculated one from the Alexandria database"}, "ground_state": {"method": "r²SCAN", "program": "our DFT code", "energy_above_hull_meV_per_atom": 107, "magnetic_order": "none"}, "notes_on_the_results": {"notes": ["Within 1.5 eV of the Fermi level the density of states, per eV and atom and averaged over about 0.1 eV, is highest (0.95) at −1.40 eV. Within 1.5 eV of the Fermi level it is lowest (0.29) at +0.45 eV."]}, "run_times": {"this_property": ["Our DFT code, r²SCAN single point with density of states (9 atoms, 288 k-points, 1,815-point k-mesh for the density of states): 31 s on 16 vCPUs (AMD EPYC)."]}}